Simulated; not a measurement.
{"material": "amorphous Si₅₀B₄₅P₅ oxide", "nominal_atomic_percent": {"B": 16.07, "O": 64.29, "P": 1.79, "Si": 17.86}, "how_its_cells_were_made": "The learned potential PET-MAD-S 1.6 cooled 6 melts of about 101 atoms (starting temperature 4000 to 4500 K) at 110 to 120 K/ps, with its pressure corrected to DFT's, to 45% of their starting temperature, and then to 300 K in a few ps. VASP, in r²SCAN+rVV10 without spin, then relaxed each glass's atoms and volume at 0 K. Springs kept the hot anions from pairing. So fast a quench leaves more disorder than a real glass has, and the composition may really crystallise or unmix.", "cell": "Number 4 of 6. One cell's values scatter about the glass's.", "atoms_in_the_cell": {"B": 17, "O": 64, "P": 1, "Si": 18}, "structure": {"method": "A learned potential's quench, last relaxed in r²SCAN+rVV10 by our DFT code.", "cubic_cell_side_angstrom": 11.367, "positions_angstrom": {"B": [[10.39, 3.33, 0.56], [1.5, 3.98, 7.19], [10.9, 5.52, 7.13], [5.79, 10.41, 9.75], [5.29, 1.8, 2.22], [0.76, 7.01, 1.63], [5.59, 3.91, 8.76], [7.15, 9.45, 5.33], [3.27, 10.43, 3.45], [1.83, 9.34, 1.48], [6.27, 9.42, 0.57], [9.91, 5.34, 10.78], [6.45, 5.05, 4.69], [5.7, 2.8, 4.26], [7.95, 6.55, 0.09], [3.05, 6.28, 0.94], [3.48, 2.93, 8.03]], "O": [[6.57, 9.78, 8.84], [2.68, 8.79, 9.36], [2.22, 4.54, 6.17], [4.02, 1.32, 2.26], [5.98, 3.83, 5.12], [3.4, 5.34, 4.09], [0.31, 10.22, 9.31], [10.83, 6.58, 1.73], [11.18, 6.59, 7.94], [9.07, 2.9, 9.16], [5.34, 0.28, 9.43], [0.19, 4.33, 7.35], [4.39, 7.57, 3.24], [9.17, 9.39, 8.71], [6.69, 6.7, 10.95], [6.6, 0.82, 7.09], [7.65, 9.03, 6.53], [4.07, 5.6, 1.57], [11.14, 3.54, 1.65], [2.12, 3.06, 7.98], [5.41, 9.87, 10.96], [4.48, 10.04, 3.91], [9.51, 4.29, 0.18], [1.06, 8.3, 1.92], [9.04, 4.15, 4.15], [5.71, 1.51, 4.73], [6.23, 1.12, 1.51], [9.02, 6.36, 10.6], [4.77, 7.14, 9.11], [1.75, 6.1, 1.34], [9.3, 6.74, 3.85], [6.33, 5.02, 8.97], [7.24, 10.76, 4.97], [5.98, 5.59, 3.54], [0.44, 7.84, 10.26], [2.16, 6.22, 9.18], [3.36, 7.15, 11.31], [4.08, 1.75, 7.69], [9.98, 5.67, 6.15], [6.19, 2.7, 8.86], [1.51, 1.87, 2.55], [2.67, 0.11, 4.11], [8.4, 2.33, 2.43], [8.17, 6.62, 1.44], [10.61, 2.12, 3.83], [5.9, 9.16, 1.84], [1.7, 9.82, 0.21], [8.06, 1.6, 11.16], [8.59, 11.23, 1.73], [7.6, 9.32, 0.23], [11.17, 5.32, 10.24], [3.14, 2.72, 4.43], [9.59, 0.48, 9.53], [4.24, 4.01, 8.47], [1.01, 4.11, 3.86], [8.28, 1.77, 5.09], [6.57, 8.59, 4.43], [9.39, 8.78, 2.19], [5.58, 2.96, 2.91], [10.03, 9.92, 11.25], [7.36, 7.36, 8.47], [7.43, 5.67, 5.42], [10.45, 2.13, 11.22], [2.72, 9.91, 2.32]], "P": [[9.27, 1.87, 10.16]], "Si": [[7.84, 1.25, 1.38], [0.37, 2.91, 2.98], [10.09, 10.3, 9.67], [6.28, 6.57, 9.36], [3.28, 7.3, 9.7], [9.05, 2.56, 3.91], [4.48, 5.98, 3.09], [5.57, 1.35, 8.24], [7.72, 8.9, 8.14], [8.92, 9.8, 1.04], [5.39, 8.83, 3.33], [9.43, 7.16, 2.31], [1.3, 9.22, 10.13], [0.55, 6.47, 9.39], [2.85, 1.52, 3.37], [8.97, 5.57, 4.92], [2.44, 4.19, 4.63], [6.98, 0.88, 5.52]]}}, "density": {"method": "The volume that VASP's r²SCAN+rVV10 gave after the learned potential's quench.", "known_error": "It was 4% from the measured density (root mean square) in 45 oxide glasses and dense films.", "g_per_cm3": 1.97}, "thermal_conductivity": {"method": "Calculated by the harmonic theory of Allen and Feldman, in r²SCAN+rVV10 without spin, by our plane-wave PAW DFT code. That relaxed the cell's atoms again at its volume, to 0.003 eV/Å, and found its force constants by perturbation theory, at 500 eV and Γ. They were interpolated to 4×4×4 wavevectors, with the long-ranged forces of the Born charges. A mode's diffusivity sums its couplings to the others by the heat flux, and we gave that sum's delta function a Gaussian's standard deviation of 1.8 meV, which is four spacings of the lower half of the modes. The modes have Bose–Einstein statistics, and the structure is frozen at every temperature. Anharmonicity, the long free paths of sound waves, any electrons' heat and a film's interfaces are left out.", "known_error": "It usually reads low, and it failed its check on films. For about 55 bulk oxide glasses at room temperature, it gave a median 0.8 of the measured value, and 0.65 to 1.1 for eight in ten. About a quarter of those were measured as diffusivities, which we multiplied by our own heat capacities. For 19 oxide and nitride films the median was 0.8 too, but that range was 0.5 to 1.6, and it predicted the changes between one laboratory's films no better than assuming none. In–Zn and In–Ga–Zn oxides read 0.45 to 0.75, and no oxide of Hf or Zr could be checked. Other temperatures are nearly unchecked, and the cold values can be much lower still, as Si₃N₄'s was at 100 K.", "at_300_k_w_per_m_k": 0.652, "along_x_y_and_z_at_300_k_w_per_m_k": [0.736, 0.632, 0.59], "by_temperature_w_per_m_k": {"100 K": 0.337, "150 K": 0.452, "200 K": 0.537, "250 K": 0.601, "300 K": 0.652, "400 K": 0.729, "500 K": 0.782, "600 K": 0.819}}, "dielectric_response": {"method": "Perturbation theory in r²SCAN+rVV10 by our DFT code, on a shifted 2×2×2 mesh, with the ions' part from the harmonic modes at Γ. One soft mode can dominate that part in a cell.", "known_error": "These weren't themselves checked against measurements. In 356 oxide cells both constants were a median 2% above those of a method in VASP, whose static constant erred by about 25% against measured oxides. That one was 1.6 to 1.8 times too high for five of nine films with much La or Zr, and only 0.4 to 0.6 of the four highest measured constants, those of Nb₂O₅, SrTa₂O₆, LaLuO₃ and a bismuth borate.", "electronic_dielectric_constant": 2.07, "static_dielectric_constant": 3.43, "mean_born_charges_e": {"B": 2.21, "O": -1.54, "P": 3.31, "Si": 3.21}}, "run_times": ["r²SCAN+rVV10 relaxation, perturbation theory with a field and Allen–Feldman sums in our DFT code (100 atoms): 597 s on 16 vCPUs (AMD EPYC)."]}